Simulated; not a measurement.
{"material": "amorphous SiO₂/largely crystalline HfO₂ with an oxide layer of 75% Ta and 25% Zr", "family": "dipole layers between amorphous silica and largely crystalline hafnia", "design": {"dopant": "Zr", "codopant": "Ta", "share": 75}, "added_cations_1e14_per_cm2": {"Ta": 5.44, "Zr": 1.81}, "method": "Learned potentials made this structure. NEP89 quenched the two films, and PET-MAD relaxed them, and then, with every mass set to 25 u, melted the middle of the stack at 5000 K, held it at 3200 K for 4.5 ps, cooled it to 1400 K in 9 ps and then to 100 K, and relaxed it. r²SCAN at 500 eV (PAW, Γ point, dipole correction) then relaxed it for up to 12 steps, towards 0.12 eV/Å. Atoms tagged 0 stayed where the potentials put them, and those tagged 2 moved as one body. The undoped stacks' and crystalline oxides' values were calculated beforehand in the DFT code, with the same PAW files. A threshold shift is the vacuum step of a blank, which is the same stack with a layer of HfO₂, less this stack's.", "check_against_measurements": "This method missed its check: for six elements, differences between mean shifts were 0.32 V off, where 0.25 was allowed and predicting no change gives 0.44. That supports a large change's direction, and not its size. The other quantities are unchecked. No measured shift was compared for Zr.", "limits": "There is no silicon channel, gate metal or fixed charge, and the layer was put at the interface by hand. The potentials have no explicit long-range electrostatics. PET-MAD's energies favour large dipoles more than r²SCAN's do, so it probably exaggerates differences between layers. The slab's free faces can set its gap. The melt's height is fixed by an assumed volume for each oxide, which the added thickness mostly repeats.", "note": "This is one small glass. Its step scatters from glass to glass by 0.6 to 1.2 V, depending on the layer, so only the mean of many is a prediction. A state's shares are as the DFT code divides it among the atoms, and another division would give other shares.", "zero_of_the_shifts": "The blank only adds HfO₂ to HfO₂, which should shift nothing, yet its vacuum step lies 0.26 ± 0.05 V from that of the stack with no layer, for an unknown cause. So the zero of these shifts is unsure by about that much, and those from the blank were mostly more negative than the measured ones. This layer's mean shift is negative from the blank and positive from the stack with no layer, so the calculation doesn't show which way it moves a threshold.", "threshold_shift_of_all_cells_V": {"mean": -0.092, "standard_error": 0.071, "cells": 126, "mean_from_the_stack_with_no_layer": 0.18}, "r2SCAN": {"vacuum_step_hafnia_less_silica_eV": -1.371, "slab_gap_eV": 3.647, "highest_filled_state_shares": {"O": 0.95, "Si": 0.0, "Hf": 0.02, "Ta": 0.03, "Zr": 0.0}, "lowest_empty_state_shares": {"O": 0.38, "Si": 0.0, "Hf": 0.07, "Ta": 0.54, "Zr": 0.01}, "threshold_shift_V": -0.091, "largest_force_left_eV_per_angstrom": 0.054, "dopants": {"Ta": {"effective_coordination_number": 4.65, "oxygen_bond_angstrom": 1.91, "share_of_its_oxygens_on_Si": 0.26, "share_of_its_oxygens_on_Hf": 0.43}, "Zr": {"effective_coordination_number": 4.19, "oxygen_bond_angstrom": 1.994, "share_of_its_oxygens_on_Si": 0.62, "share_of_its_oxygens_on_Hf": 0.0}}, "Si_O_Si_bridges": 43, "oxygens_on_one_Si": 10, "O_O_bonds": 0}, "structure_from_the_learned_potentials": {"cell_angstrom": [10.5, 10.5, 30.0], "elements": "O Si O O O O O O O O O O O Si Si Si O O Si Si O O O O Si Si O Si Si O Si O Si O O O O Si O Si Si O O O Si O O O O O Si O O O O O O O Si O Si O Si O O Si Si Si Si O O O Hf O O Hf Hf O O O O O O O O O O O O Hf O O O Hf O Hf O O O O O O Hf O Hf O O Hf Hf Hf O O Hf O O O Hf Hf O O O O Hf O Hf Hf O Hf O Hf O Hf O O Hf Hf O O O Hf O O O Hf Ta O Zr O O O Zr Ta O O O O O O O Ta O O O O O O O Ta Ta Ta O", "tags": "011001110001000011001101111100011001001110000010100101100001111000110011111211222221112122211112112122211122112122221122112121221122211222111212111111111111111111111111111", "positions_angstrom": [[9.02, 7.674, 6.295], [6.641, 8.56, 13.847], [2.538, 7.253, 11.398], [6.569, 7.898, 8.905], [5.704, 0.952, 7.947], [9.261, 3.471, 18.846], [6.669, 7.101, 13.131], [2.696, 1.67, 9.997], [7.184, 9.766, 6.357], [5.627, 4.313, 5.729], [6.888, 3.154, 7.614], [9.987, 3.445, 12.874], [9.786, 10.264, 6.255], [10.114, 6.482, 6.633], [3.222, 9.884, 6.575], [6.782, 3.162, 5.985], [10.194, 8.682, 12.65], [3.282, 8.631, 13.457], [4.653, 4.762, 6.995], [9.652, 3.538, 6.27], [5.723, 6.239, 10.671], [0.28, 7.527, 10.286], [3.261, 10.345, 8.127], [5.368, 2.596, 9.992], [5.78, 5.999, 12.282], [1.839, 7.831, 10.02], [1.968, 9.474, 10.03], [9.752, 7.62, 11.522], [9.175, 4.836, 8.892], [6.327, 1.685, 5.495], [5.993, 0.391, 6.423], [7.122, 10.28, 10.325], [4.138, 1.866, 10.787], [0.166, 2.249, 6.128], [3.303, 5.57, 6.57], [9.651, 6.127, 12.197], [5.41, 5.811, 7.96], [2.508, 6.942, 6.987], [4.675, 0.38, 11.104], [6.376, 3.092, 13.268], [7.687, 8.9, 9.607], [2.224, 7.022, 8.58], [3.272, 8.268, 6.495], [9.987, 6.098, 8.225], [8.67, 9.215, 6.786], [1.891, 0.118, 5.954], [8.354, 8.059, 10.828], [4.352, 3.371, 7.831], [6.505, 1.736, 12.326], [10.084, 5.055, 5.823], [0.534, 0.724, 6.657], [9.697, 4.297, 10.317], [1.067, 7.062, 6.276], [10.038, 10.11, 16.57], [6.328, 4.48, 12.435], [8.748, 9.251, 8.407], [8.274, 3.358, 5.414], [9.363, 3.619, 7.853], [5.638, 2.512, 8.42], [3.724, 2.74, 12.052], [6.22, 0.275, 11.607], [4.291, 6.132, 12.92], [10.261, 4.692, 11.78], [4.597, 10.316, 5.855], [0.81, 0.624, 8.287], [6.348, 6.304, 9.16], [9.261, 2.816, 14.251], [2.991, 7.1, 12.969], [2.168, 0.381, 9.177], [7.698, 5.417, 9.156], [6.282, 9.619, 12.691], [1.362, 4.533, 11.75], [0.221, 6.958, 18.59], [1.266, 0.517, 18.485], [8.792, 6.026, 18.497], [2.048, 0.708, 24.154], [1.944, 9.95, 20.439], [3.806, 6.011, 20.545], [3.797, 7.107, 24.585], [3.797, 9.914, 24.526], [7.296, 9.916, 24.534], [7.299, 1.857, 24.584], [3.798, 4.664, 24.531], [7.351, 3.543, 20.81], [3.854, 3.528, 20.903], [3.886, 2.066, 17.142], [9.038, 4.711, 22.578], [3.695, 8.726, 20.872], [9.047, 7.432, 22.77], [9.047, 0.71, 24.156], [5.546, 9.959, 22.572], [3.534, 7.112, 16.835], [7.525, 8.595, 17.302], [7.356, 2.388, 18.551], [4.098, 0.853, 14.646], [2.048, 5.959, 24.158], [0.367, 8.746, 21.018], [5.55, 3.594, 18.919], [9.037, 9.96, 22.572], [7.414, 3.757, 17.113], [7.296, 4.667, 24.539], [5.547, 4.711, 22.577], [5.549, 0.709, 24.158], [8.263, 6.051, 15.645], [5.334, 10.045, 20.429], [7.405, 1.002, 16.946], [3.798, 1.855, 24.584], [0.298, 3.295, 23.058], [7.252, 7.595, 19.085], [2.084, 4.798, 20.376], [2.045, 4.706, 22.576], [0.272, 5.935, 20.346], [3.8, 8.544, 23.055], [2.048, 2.18, 22.766], [5.548, 7.432, 22.772], [2.045, 9.955, 22.571], [3.844, 7.325, 18.964], [8.974, 4.845, 20.418], [0.296, 9.914, 24.524], [0.299, 7.107, 24.584], [7.289, 9.056, 20.759], [0.379, 0.764, 20.865], [0.298, 8.544, 23.054], [3.349, 9.752, 16.886], [7.298, 3.3, 23.061], [0.214, 2.136, 19.426], [7.299, 7.108, 24.586], [3.798, 3.296, 23.058], [0.25, 3.507, 20.96], [5.634, 4.944, 20.409], [0.3, 1.855, 24.583], [9.046, 5.961, 24.161], [5.55, 2.182, 22.772], [7.384, 6.162, 20.656], [9.241, 9.909, 20.478], [5.549, 5.96, 24.162], [9.048, 2.184, 22.77], [0.297, 4.665, 24.529], [9.318, 8.441, 19.098], [4.011, 2.328, 19.162], [3.558, 0.709, 20.294], [2.048, 7.429, 22.768], [3.092, 4.489, 16.072], [7.297, 8.549, 23.058], [1.433, 9.662, 17.112], [1.085, 0.891, 12.366], [0.248, 10.271, 13.682], [7.704, 3.108, 14.146], [2.177, 6.007, 18.65], [5.495, 8.763, 15.003], [1.801, 2.74, 12.551], [3.788, 9.624, 15.029], [9.82, 3.53, 15.562], [1.929, 8.604, 18.847], [5.646, 6.302, 18.811], [0.922, 7.851, 16.742], [5.878, 1.156, 19.408], [5.424, 8.75, 18.956], [0.382, 5.509, 16.998], [8.195, 9.952, 16.326], [1.686, 9.956, 15.11], [5.199, 3.197, 14.395], [2.105, 6.511, 14.276], [2.085, 2.646, 14.488], [7.985, 9.181, 14.564], [8.844, 1.006, 19.312], [9.502, 1.21, 14.247], [8.902, 4.849, 16.721], [3.71, 2.772, 15.446], [2.127, 6.113, 16.19], [2.034, 3.154, 19.105]]}, "structure_after_r2SCAN": {"cell_angstrom": [10.5, 10.5, 30.0], "elements": "O Si O O O O O O O O O O O Si Si Si O O Si Si O O O O Si Si O Si Si O Si O Si O O O O Si O Si Si O O O Si O O O O O Si O O O O O O O Si O Si O Si O O Si Si Si Si O O O Hf O O Hf Hf O O O O O O O O O O O O Hf O O O Hf O Hf O O O O O O Hf O Hf O O Hf Hf Hf O O Hf O O O Hf Hf O O O O Hf O Hf Hf O Hf O Hf O Hf O O Hf Hf O O O Hf O O O Hf Ta O Zr O O O Zr Ta O O O O O O O Ta O O O O O O O Ta Ta Ta O", "tags": "011001110001000011001101111100011001001110000010100101100001111000110011111211222221112122211112112122211122112122221122112121221122211222111212111111111111111111111111111", "positions_angstrom": [[9.02, 7.674, 6.295], [6.716, 8.358, 13.653], [2.582, 7.152, 11.284], [6.569, 7.898, 8.905], [5.704, 0.952, 7.947], [9.417, 3.213, 18.463], [6.688, 6.876, 13.018], [2.723, 1.667, 10.008], [7.184, 9.766, 6.357], [5.627, 4.313, 5.729], [6.888, 3.154, 7.614], [10.109, 3.324, 12.731], [9.786, 10.264, 6.255], [10.114, 6.482, 6.633], [3.222, 9.884, 6.575], [6.782, 3.162, 5.985], [10.334, 8.575, 12.585], [3.497, 8.346, 13.336], [4.653, 4.762, 6.995], [9.652, 3.538, 6.27], [5.674, 6.175, 10.615], [0.297, 7.501, 10.224], [3.261, 10.345, 8.127], [5.408, 2.594, 9.992], [5.784, 5.797, 12.182], [1.853, 7.82, 9.986], [1.982, 9.462, 10.017], [9.801, 7.544, 11.478], [9.175, 4.836, 8.892], [6.327, 1.685, 5.495], [5.993, 0.391, 6.423], [7.184, 10.241, 10.29], [4.208, 1.818, 10.769], [0.166, 2.249, 6.128], [3.303, 5.57, 6.57], [9.731, 6.055, 12.155], [5.41, 5.811, 7.96], [2.508, 6.942, 6.987], [4.708, 0.311, 11.001], [6.474, 2.961, 13.149], [7.718, 8.856, 9.603], [2.224, 7.022, 8.58], [3.272, 8.268, 6.495], [9.987, 6.098, 8.225], [8.67, 9.215, 6.786], [1.891, 0.118, 5.954], [8.385, 7.999, 10.821], [4.352, 3.371, 7.831], [6.574, 1.562, 12.286], [10.084, 5.055, 5.823], [0.534, 0.724, 6.657], [9.701, 4.246, 10.284], [1.067, 7.062, 6.276], [10.203, 9.9, 16.103], [6.37, 4.295, 12.24], [8.748, 9.251, 8.407], [8.274, 3.358, 5.414], [9.363, 3.619, 7.853], [5.638, 2.512, 8.42], [3.802, 2.644, 12.063], [6.233, 0.142, 11.548], [4.29, 5.842, 12.793], [10.344, 4.633, 11.709], [4.597, 10.316, 5.855], [0.81, 0.624, 8.287], [6.348, 6.304, 9.16], [9.356, 2.637, 14.055], [3.044, 6.875, 12.817], [2.168, 0.381, 9.177], [7.698, 5.417, 9.156], [6.201, 9.389, 12.525], [1.439, 4.464, 11.603], [0.372, 6.724, 18.277], [1.382, 0.24, 18.124], [8.924, 5.788, 18.165], [2.206, 0.368, 23.746], [2.088, 9.657, 20.063], [3.952, 5.7, 20.14], [3.955, 6.767, 24.178], [3.955, 9.574, 24.119], [7.454, 9.576, 24.126], [7.457, 1.517, 24.177], [3.956, 4.325, 24.124], [7.509, 3.223, 20.387], [3.997, 3.214, 20.516], [3.906, 1.799, 16.794], [9.196, 4.371, 22.17], [3.859, 8.408, 20.461], [9.205, 7.093, 22.363], [9.205, 0.371, 23.749], [5.704, 9.619, 22.165], [3.67, 6.876, 16.47], [7.716, 8.379, 16.946], [7.488, 2.14, 18.201], [4.282, 0.636, 14.32], [2.206, 5.619, 23.751], [0.514, 8.428, 20.607], [5.66, 3.308, 18.533], [9.195, 9.62, 22.165], [7.518, 3.548, 16.806], [7.454, 4.327, 24.132], [5.705, 4.371, 22.17], [5.707, 0.37, 23.75], [8.462, 5.806, 15.287], [5.484, 9.747, 20.028], [7.518, 0.786, 16.581], [3.956, 1.515, 24.176], [0.457, 2.956, 22.651], [7.394, 7.323, 18.695], [2.233, 4.497, 19.98], [2.203, 4.367, 22.168], [0.43, 5.63, 19.976], [3.958, 8.205, 22.648], [2.207, 1.84, 22.359], [5.706, 7.092, 22.365], [2.203, 9.616, 22.163], [4.006, 7.055, 18.579], [9.122, 4.558, 20.04], [0.454, 9.575, 24.116], [0.457, 6.767, 24.176], [7.439, 8.757, 20.352], [0.522, 0.469, 20.483], [0.456, 8.204, 22.647], [3.503, 9.524, 16.652], [7.456, 2.96, 22.654], [0.35, 1.854, 19.04], [7.457, 6.769, 24.179], [3.957, 2.956, 22.65], [0.399, 3.2, 20.571], [5.776, 4.656, 20.013], [0.458, 1.516, 24.176], [9.204, 5.621, 23.754], [5.708, 1.843, 22.365], [7.523, 5.863, 20.283], [9.388, 9.635, 20.086], [5.707, 5.62, 23.754], [9.206, 1.844, 22.362], [0.455, 4.325, 24.122], [9.47, 8.2, 18.699], [4.15, 2.025, 18.8], [3.705, 0.393, 19.906], [2.206, 7.09, 22.361], [3.124, 4.219, 15.692], [7.455, 8.21, 22.651], [1.567, 9.397, 16.762], [1.033, 0.774, 12.079], [0.368, 10.19, 13.527], [7.838, 3.072, 13.951], [2.333, 5.738, 18.253], [5.709, 8.587, 14.917], [1.808, 2.585, 12.28], [3.996, 9.422, 14.824], [9.985, 3.232, 15.39], [2.07, 8.32, 18.489], [5.801, 6.026, 18.428], [1.035, 7.602, 16.41], [6.014, 0.874, 19.032], [5.577, 8.478, 18.541], [0.49, 5.263, 16.725], [8.334, 9.755, 15.965], [1.902, 9.791, 14.832], [5.342, 3.048, 14.301], [2.076, 6.291, 14.027], [2.076, 2.272, 14.208], [8.111, 8.991, 14.211], [8.986, 0.734, 18.929], [9.469, 1.026, 13.992], [9.025, 4.62, 16.422], [3.748, 2.489, 15.104], [2.224, 5.854, 15.919], [2.174, 2.873, 18.729]]}, "run_times": ["melt and quench of 2 cells with the learned potential PET-MAD, 64 runs (171 atoms): 2,105 to 7,622 s each on 4 vCPUs (AMD EPYC, Intel Xeon).", "r²SCAN relaxation, 127 runs (171 atoms): 131 to 678 s each on 16 vCPUs (AMD EPYC, Intel Xeon).", "HSE06 single point, 4 runs (171 atoms): 549 to 724 s each on 16 vCPUs (AMD EPYC)."]}